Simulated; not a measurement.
{"formula": "InSiS3", "space_group": "C2/m", "property": "point defect", "of": {"defect": "interstitial H"}, "method": {"name": "HSE06 supercell at one k-point, with the atoms held where r²SCAN+rVV10 left them after a search in PBEsol, and corrected for its size", "program": "VASP 6.6.1, with our DFT code for the band gap and the permittivities, and pydefect 0.10.1 for the correction", "known_error": "Hydrogen's levels were 0.09 eV from measured ones on average in eight semiconductors."}, "notes": ["Charges from +1 to −1 were calculated, in a supercell of 50 atoms whose images lie 10.3 Å apart. There, at one mean-value k-point, away from Γ, VASP relaxed 14 defect structures with PBEsol, and then, with r²SCAN+rVV10, the best at each charge that the defect held. A relaxation stops, often at its first step in the second functional, once it is predicted to gain under 4 meV more in the first or 8 meV in the second, and that gain is counted. One that runs out of steps may have up to 50 meV left. The size correction (after Kumagai and Oba) uses a static permittivity of 7.3 to 14.6 by axis.", "Only its likeliest places were calculated, so a lower one may have been missed. Only the nearest neighbours are listed, so longer bonds may be left out.", "The remaining notes are on the crystal's structure and ground state.", "The gap in r²SCAN+rVV10 is typically 20 to 30% too narrow, by our tests."], "caution": "Some of these results are doubtful; see the notes after them.", "structure": {"cell": {"a": 11.987, "b": 3.532, "c": 10.344, "beta": 91.49}, "sites": [["In", "4i", 0.0937, 0, 0.082], ["Si", "4i", 0.3942, 0, 0.2956], ["S", "4i", 0.1464, 0, 0.5897], ["S", "4i", 0.3091, 0, 0.1141], ["S", "4i", 0.4303, 0, 0.7359]], "relaxed_in": "r²SCAN+rVV10", "starting_structure": "a calculated one from the Alexandria database"}, "values": {"host_band_gap_eV": 2.29, "stable_charges": null, "transition_levels": [{"charges": "+1/-1", "above_valence_band_eV": null, "below_conduction_band_eV": null}]}, "ground_state": {"method": "r²SCAN+rVV10", "program": "our DFT code", "energy_above_hull_meV_per_atom": 61, "magnetic_order": "none"}, "notes_on_the_results": {"notes": ["VASP then ran HSE06 on two of the defect's structures and on the perfect cell, with the atoms held. Those are the states that were stable in r²SCAN or might become so, and the hybrid hasn't tested any other charge. The valence-band top is the perfect cell's highest level, moved by r²SCAN's step from its k-point to the true top, and the gap of 2.3 eV is HSE06's by our DFT code.", "As the Fermi level rises through the gap, the defect's charge seems to go from +1 to −1. (+1/−1) isn't settled: at a charge of 0, the search for a trapped electron found only one that has at most a quarter of its orbital on any one atom, and whose depth this method can't give. Whatever that state's energy, the charges +1 and −1 cross 1.51 eV above the valence-band top and 0.78 eV below the conduction-band bottom, so the donor level is at least that deep. The charge of −1 may not be stable at all, since the state at a charge of 0 may lie lower.", "Counting from the valence-band top, the study from r²SCAN+rVV10's energies, in the same gap, has (+1/−1) unsettled at 1.44 eV.", "At a charge of +1, it has 1 S at 1.44 Å. At a charge of −1, it has 1 Si at 1.49 Å.", "The remaining notes are on the crystal's structure and ground state.", "The crystal lies 61 meV per atom above another structure of this formula, one built by analogy with a form of InSiTe₃, in space group P-31m."]}, "run_times": {"this_property": ["Our DFT code, r²SCAN single point, 2 runs (10 atoms): 8 s (60 k-points) and 14 s (192 k-points) on 4 vCPUs (AMD EPYC).", "Our DFT code, r²SCAN single point with band energies (10 atoms, 60 k-points, bands at 105 k-points): 8 s on 16 vCPUs (AMD EPYC).", "Our DFT code, r²SCAN single point with band energies, 2 runs (10 atoms, 60 k-points): 9 s (bands at 44 k-points) and 11 s (bands at 33 k-points) on 4 vCPUs (AMD EPYC).", "Our DFT code, HSE06 single point with band energies (10 atoms, 60 k-points, bands at 6 k-points): 86 s on 16 vCPUs (AMD EPYC).", "Our DFT code, r²SCAN single point with band energies (10 atoms, 96 k-points, bands at 4 k-points): 14 s on 4 vCPUs (Intel Xeon).", "Our DFT code, r²SCAN DFPT Γ-point phonons, permittivity and Born charges with their ground state (10 atoms, 80 k-points, further k-points of its own for the field's response): 22 s on 16 vCPUs (AMD EPYC).", "pydefect, finite-size charge corrections, 29 runs: 2 to 4 s each on 4 vCPUs, summing to 70 s.", "Its runs, timed or not, include those on the perfect crystal, and the semilocal search for the defect's structures."]}}